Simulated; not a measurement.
{"formula": "AgRuO4F", "space_group": "C2/m", "property": "orbital make-up of the electronic states", "method": {"name": "r²SCAN, with Löwdin's projections of the states", "program": "our DFT code", "known_error": "In our tests on 61 crystals, our DFT code and VASP agreed within 0.05 eV on a centre and 1 point on a share nine times in ten, but another choice of orbitals often changes a share by 10 to 60% of itself, and typically moves a centre by 0.1 eV, or by 0.3 for an early metal's d and 0.7 for a metal's p."}, "notes": ["Our DFT code projects the states on free atoms' orbitals, made orthogonal by Löwdin's method, and our own script averages over energy, so counts and shares are approximate.", "A shell's centre is the mean energy of the middle 80% of its filled states, over all its element's atoms, and its marks are the means around their 10% and 90% points. Its count includes its share of the bonds, so a formally empty shell has one too.", "What a shell has below the lowest energy that is counted, as in the 2s bands of N, O and F, is left out, so its count can be short.", "Energies are from the valence-band top, and states are counted down to −12 eV. A shell may have gaps between its marks, so its centre is a mean and needn't be a level. Weight in a distant band can pull a mark far out, and the centre too.", "The shares of the highest filled and the lowest empty state are means over any states that are degenerate with them. Those within 0.3 eV can differ, since a flatter band nearby can outweigh that state.", "The rest of the states lies in shells that aren't named, such as most elements' outer s, or in no orbital, as between the atoms. Most metals' empty p shells aren't projected on, so their neighbours' counts and shares take in part of that weight.", "The remaining notes are on the crystal's structure and ground state.", "r²SCAN puts Cu's and Ag's filled d levels too high, so such a compound's gap is typically 0.8 to 1.5 eV too narrow, and can close."], "values": {"filled_shells": {"Ag 4d": {"electrons_per_atom": 9.5, "centre_eV": -2.5, "lower_mark_eV": -4.6, "upper_mark_eV": -1.0}, "Ru 4d": {"electrons_per_atom": 5.1, "centre_eV": -7.32, "lower_mark_eV": -7.8, "upper_mark_eV": -4.6}, "O 2p": {"electrons_per_atom": 4.6, "centre_eV": -4.59, "lower_mark_eV": -7.6, "upper_mark_eV": -2.5}, "F 2p": {"electrons_per_atom": 5.7, "centre_eV": -2.65, "lower_mark_eV": -4.2, "upper_mark_eV": -0.9}}, "shares_within_0.3_eV_of_the_valence_band_top_percent": {"Ag 4d": 46, "F 2p": 31, "O 2p": 15, "Ru 4d": 5, "the rest": 3}, "shares_within_0.3_eV_of_the_conduction_band_bottom_percent": {"O 2p": 55, "Ru 4d": 36, "Ag 4d": 4, "F 2p": 1, "the rest": 4}, "shares_of_the_highest_filled_state_percent": {"Ag 4d": 48, "F 2p": 31, "O 2p": 15, "Ru 4d": 3, "the rest": 3}, "shares_of_the_lowest_empty_state_percent": {"O 2p": 56, "Ru 4d": 37, "Ag 4d": 3, "the rest": 4}}, "structure": {"cell": {"a": 9.02, "b": 7.523, "c": 7.861, "beta": 117.78}, "sites": [["Ag", "4i", 0.2004, 0, 0.1666], ["Ru", "4i", 0.3632, 0, 0.7157], ["O", "4i", 0.3469, 0, 0.4899], ["O", "4i", 0.4252, 0, 0.1251], ["O", "8j", 0.2274, 0.3124, 0.2575], ["F", "4i", 0.0473, 0, 0.8528]], "relaxed_in": "r²SCAN", "starting_structure": "a calculated one from the Alexandria database"}, "ground_state": {"method": "r²SCAN", "program": "our DFT code", "energy_above_hull_meV_per_atom": 90, "magnetic_order": "none"}, "run_times": {"this_property": ["Our DFT code, r²SCAN single point with density of states (14 atoms, 180 k-points, 800-point k-mesh for the density of states): 24 s on 16 vCPUs (AMD EPYC)."]}}